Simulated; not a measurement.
{"formula": "YPd5Ge", "space_group": "P4/mmm", "property": "relaxed structure and formation energy", "method": {"name": "r²SCAN", "program": "dft", "known_error": "On alloys and other crystals with few anions or none in our tests, it missed measured formation enthalpies by 0.05 eV per atom and volumes by 1.5% on average. Its competing phases and elements may have used any of our builds. Put on one zero, their energies agreed within 0.13 meV per atom in nine of ten, but about one magnetic run in fifty ended in another state."}, "notes": ["A learned potential took the relaxation's first steps, and DFT finished it. No distortion of lower symmetry was looked for, except any that an order of spins or orbitals brings, so the crystal may be unstable against one.", "The hull is built from a list of measured and predicted phases of these elements, in the same method. Most of those were relaxed by a learned potential and then loosely by DFT, which in a few left the potential's cell as it was.", "In our tests the cohesive energies of 22 transition metals missed by 0.4 eV per atom on average, and a compound carries its elements' errors in proportion.", "The states at the Fermi level are averaged over about 0.1 eV.", "A label such as Pd1 counts that element's sites, in the structure's order.", "The formation energy is relative to hcp Y (ferromagnetic in r²SCAN, unlike the real metal; the moments lower that metal by about 40 meV per Y atom), fcc Pd (ferromagnetic in r²SCAN, unlike the real metal; the moments lower that metal by about 10 meV per Pd atom) and diamond Ge.", "Our list of phases has no other structure of this formula, so none was compared."], "structure": {"cell": {"a": 4.05, "c": 7.16}, "sites": [["Y", "1a", 0, 0, 0], ["Pd", "1c", 0.5, 0.5, 0], ["Pd", "4i", 0, 0.5, 0.2944], ["Ge", "1d", 0.5, 0.5, 0.5]], "relaxed_in": "r²SCAN", "before_relaxation": {"source": "a calculated one from the Alexandria database", "space_group": "P4/mmm", "cell": {"a": 4.086, "c": 7.225}, "sites": [["Y", "1a", 0, 0, 0], ["Pd", "1c", 0.5, 0.5, 0], ["Pd", "4i", 0, 0.5, 0.2939], ["Ge", "1d", 0.5, 0.5, 0.5]]}}, "values": {"formation_energy_eV_per_atom": -0.753, "energy_above_hull_meV_per_atom": 0, "cohesive_energy_eV_per_atom": 4.83, "band_gap_eV": 0.0, "states_at_fermi_level_per_eV_per_atom": 0.14, "unenhanced_sommerfeld_coefficient_mJ_per_K2_per_mol_of_atoms": 0.33, "density_g_per_cm3": 9.81, "volume_Å3_per_atom": 16.78, "magnetic_order": "none", "dimensions_of_bonding": 3, "is_polar": false, "nearest_neighbours_Å": {"Pd–Ge": 2.5, "Y–Pd": 2.86}, "neighbours": {"Y": "12 Pd (4 at 2.86 and 8 at 2.92 Å) [cuboctahedron]", "Pd1": "4 Y at 2.86 Å and 8 Pd at 2.92 Å [cuboctahedron]", "Pd2": "2 Ge at 2.50 Å (108° apart), 7 Pd (4 at 2.86, 2 at 2.92 and 1 at 2.94 Å) and 2 Y at 2.92 Å", "Ge": "8 Pd at 2.50 Å [cube]"}, "lowest_mixture_of_other_formulas": [{"formula": "YPd3", "space_group": "Pm-3m", "share_of_atoms": 0.571, "formation_energy_eV_per_atom": -0.883, "structure_is_from": "the Materials Project"}, {"formula": "Pd2Ge", "space_group": "P-62m", "share_of_atoms": 0.429, "formation_energy_eV_per_atom": -0.522, "structure_is_from": "the Materials Project"}], "energy_above_that_mixture_meV_per_atom": -25}, "notes_on_the_results": {"notes": ["The relaxed crystal is itself among the listed phases, one from Alexandria.", "No lower state came from starting with parallel spins."]}, "run_times": {"relaxation_and_ground_state": ["The learned potential PET-MAD, first guess at the structure, which DFT may not use (7 atoms): 11 s on 4 vCPUs (AMD EPYC).", "r²SCAN single point, 5 runs (7 atoms): from 6 s (294 k-points, light settings) to 12 s (720 k-points) on 4 vCPUs (AMD EPYC), summing to 46 s.", "r²SCAN relaxation (7 atoms, 384 k-points, 6 steps): 13 s on 4 vCPUs (Intel Xeon).", "r²SCAN single point with band energies (7 atoms, 384 k-points, bands at 175 k-points): 16 s on 4 vCPUs (AMD EPYC).", "Together these used 5.7 vCPU-minutes."]}}